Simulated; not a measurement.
{"fragment": "Hf(NH2)Cl4", "formula": "HfH2NCl4", "face": "HfN(100)", "about": "Part of a network of reactions for the thermal atomic layer deposition of HfN on itself. The slab was cut from the crystal at rev-vdW-DF2's lattice (a = 4.529 Å), and is 6.9 Å thick, with its lowest 50% of atoms held and Hf and N outermost. In rev-vdW-DF2 it had the lowest surface energy of 6 endings with the film's own formula, of 6 low-index faces that aren't polar, each in its smallest cell. In rev-vdW-DF2's tests of this slab with Cl, CO and an adatom, a finer k-mesh than the energies' moved an energy of adsorption by up to 0.02 eV (1.1%), a wider cell (where the site was the same) by 0.01 eV (0.6%), and more held layers by 0.07 eV (3.0%), where the percentages are of those energies' mean size. Its low work function can bring the program's warning of density in the vacuum, but 7.5 Å more vacuum moved the energies of NH₃, NH₂ and Br by at most 0.001 eV (0.1% of their binding). Vibrations are taken on a rigid slab, so by the reduced mass the stretch of a bond to one of its N, other than H's, can be a quarter or more too low.", "method": "Plane-wave PAW DFT. rev-vdW-DF2 made the structures and vibrations, from starts that learned potentials proposed, and r²SCAN+rVV10, optB88-vdW and RPBE are single points on those structures. optB88-vdW is close kin to rev-vdW-DF2, so their agreement shows little, and RPBE has no dispersion, so it binds large fragments too weakly. A star marks what is adsorbed. Each fragment is alone in its cell on a clean face, where a film that grows is crowded and rough. Energies are electronic, with no zero-point energy unless they say so. The slab is Hf40N40, with its lowest 40 atoms held, in a cell of 1.03 nm² by 25 Å, with a dipole correction. Its k-mesh is 2×2 shifted for structures and 3×3 for energies, which are extrapolated from a Gaussian smearing of 0.2 eV. Each energy had a search for lower electronic states. rev-vdW-DF2's also tested for a magnet, and the other methods have spin only where it found one. Free molecules and solids were relaxed in rev-vdW-DF2 too, in cells and meshes of their own, and each method has one cutoff for them and the slab. Atoms count as bonded within 1.22 times the sum of their covalent radii plus 0.1 Å, and hollows of different stacking aren't told apart. Wavenumbers are with the slab held still, so by the reduced mass the stretch of a bond to one of its atoms is too low, by up to about half where that atom is much the lighter.", "search": "The learned potential PET-MAD relaxed 112 starts, which were made by docking it at random sites. It then tried 96 changes to the lowest. Another learned potential relaxed 144 more starts. DFT relaxed 2 of the proposed structures.", "known_errors": ["Against 9 binding energies of H, O and small molecules on Ru, Rh and Ir, derived from measurements, the mean absolute error was 0.33 eV (29% of the mean size) in rev-vdW-DF2, 0.49 (43%) in r²SCAN+rVV10, 0.33 (29%) in optB88-vdW and 0.29 (25%) in RPBE. In rev-vdW-DF2, all of them were too strong. RPBE's error is mostly that of NH₃ and two alkanes, which it binds too weakly or not at all. In rev-vdW-DF2, 7 differences between them of over 0.2 eV (0.61 on average) were 25% off, and 100% had the right sign. So rev-vdW-DF2 missed our pass mark (0.2 eV and 25%, with differences under 50% off and 85% right in sign). Trends between faces are barely tested. No measured case had a halogen, a precursor or a large ligand, or was on Mo or a compound.", "In all 26 whole reactions that were checked against tabulated enthalpies (of metal halides, carbonyls and RuO₄), all four methods put the way from the gaseous precursor to the film too far uphill, by a mean 1.6 to 1.9 eV a molecule (47% to 57% of the mean size). Their spread doesn't show this error, and how it's shared among the steps is unknown.", "A random 75 early fragments were searched again, about three times as hard and from another seed. In rev-vdW-DF2 that found a state over 0.1 eV lower (3% of a mean formation energy) in 6 of them, by at most 0.8 eV. The larger ones among them had had about 50 to 65 starts on PET-MAD, where later ones have 112."], "first_starts_that_became_something_else_on_PET-MAD": {"Hf(NH2)Cl3* + Cl*": 2}, "formation_energy_eV": {"reaction": "Hf(solid) + 4 HCl(g) + NH3(g) → Hf(NH2)Cl4* + 2.5 H2(g)", "rev-vdW-DF2": -11.25, "r²SCAN+rVV10": -12.38, "optB88-vdW": -11.81, "RPBE": -9.22, "range": "3.16 eV, 28% of their mean size (1.13 eV without RPBE)", "signs": "agree"}, "in_rev-vdW-DF2": {"bonded": "Hf to 4 Hf and 1 N; Cl to 1 Hf (×3); N to 1 Hf", "bonds_to_the_slab_Å": {"Hf1–N(s)": [2.26], "Hf1–Hf(s)": [3.31, 3.36, 3.36, 3.37], "Cl2–Hf(s)": [2.57], "Cl3–Hf(s)": [2.58], "Cl4–Hf(s)": [2.57], "N6–Hf(s)": [2.25]}, "own_bonds_Å": {"Hf1–Cl2": 2.52, "Hf1–Cl3": 2.56, "Hf1–Cl4": 2.52, "Hf1–Cl5": 2.4, "Hf1–N6": 2.2, "N6–H7": 1.03, "N6–H8": 1.03}, "bader_charge_e": -1.12, "bader_charges_e": {"Hf1": 2.21, "Cl2": -0.69, "Cl3": -0.7, "Cl4": -0.69, "Cl5": -0.65, "N6": -1.32, "H7": 0.36, "H8": 0.36}, "work_function_eV": {"clean": 2.87, "with_it": 4.49}, "d_band_centre_of_the_bonded_atoms_when_clean_eV": 1.44, "largest_move_of_a_slab_atom_Å": 0.16, "wavenumbers_cm-1": "56 61 75 81 96 108 110 115 156 207 223 229 250 260 263 316 405 451 483 648 719 1490 3348 3418", "poses_and_their_eV_above_it_on_the_structures_mesh": [["Hf to 4 Hf and 1 N; Cl to 1 Hf (×3); N to 1 Hf", 0.0], ["Hf to 4 Hf and 1 N; Cl to 1 Hf (×4)", 0.46]], "structure_Å": "Hf1 0.00 0.00 2.41; Cl2 1.11 2.26 2.53; Cl3 2.29 -1.14 2.54; Cl4 -1.14 -2.24 2.53; Cl5 -0.11 0.06 4.81; N6 -1.96 0.98 2.26; H7 -1.95 1.89 2.74; H8 -2.68 0.43 2.74; Hf(s) 1.05 2.05 -0.03; Hf(s) 2.08 -1.04 -0.03; Hf(s) -2.04 1.02 0.01; Hf(s) -1.01 -2.07 -0.03; N(s) 0.02 -0.01 0.15"}, "run_times": ["a search for a fragment's poses with the learned potential PET-MAD (88 atoms): 406 s on 16 vCPUs (AMD EPYC).", "relaxations with a learned potential, and not DFT (88 atoms): 13 s on one shared H100.", "rev-vdW-DF2 relaxation of a slab, 3 runs (80 to 88 atoms): 41 to 374 s each on 16 vCPUs (AMD EPYC).", "rev-vdW-DF2 single point on a slab, with a search for lower electronic states, 3 runs (80 to 88 atoms): 50 to 1,313 s each on 16 vCPUs (AMD EPYC, Intel Xeon).", "r²SCAN+rVV10 single point on a slab, with a search for lower electronic states, 2 runs (80 to 88 atoms): 185 to 243 s each on 16 vCPUs (AMD EPYC).", "optB88-vdW single point on a slab, with a search for lower electronic states, 2 runs (80 to 88 atoms): 68 to 100 s each on 16 vCPUs (AMD EPYC).", "RPBE single point on a slab, with a search for lower electronic states, 2 runs (80 to 88 atoms): 60 to 81 s each on 16 vCPUs (AMD EPYC).", "rev-vdW-DF2 force constants of an adsorbate by finite differences in the DFT code, 2 runs (88 atoms): 640 to 732 s each on 16 vCPUs (AMD EPYC)."]}